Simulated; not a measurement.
{"material": "Pm-3n V₃Sn(110) on Im-3m Nb(110)", "family": "joints between two conductors", "design": {"substrate": "Nb", "film": "V3Sn", "fit": 1}, "method": "One abrupt interface between two stoichiometric slabs in vacuum, at 0 K, with the film strained to the substrate. Indices are on the axes of each space group's standard setting. Each crystal was relaxed beforehand in r²SCAN+rVV10 in VASP. The learned potential PET-MAD ranked its faces and endings, and with D3 chose the arrangement, and but for magnetic metals and some other magnets set the film's thinning and inner displacements and each slab's far face, which DFT holds as they are. r²SCAN+rVV10 in our DFT code (PAW, 480 eV, dipole correction) relaxed up to 6 Å on each side of the interface, and the same atoms of each slab alone, for up to three pairs of endings. The values are those of the pair with the highest work of separation less the cost of its two cuts, which is the potential's less what the bare slabs gain in DFT.", "check_against_measurements": {"summary": "The works were compared with published values for 30 pairs. The 6 pairs of solid elements, whose values rest on estimated surface energies, were 0.27 J/m² off (root mean square), but the 24 of a metal on a carbide, nitride or boride, mostly measured as liquid drops and then raised by 28% (the median by which the solid metals' calculated surface energies exceed their liquids' measured surface tensions), were 1.3 J/m² too high on average, and their differences hardly beat predicting none (1.15 against 1.26 J/m²). The work functions of 41 faces, nearly all of elements, were 0.31 eV off, and 0.11 eV too low on average. Works between other compounds, and the distance, are unchecked. About a fifth of the library was added after this comparison: most of its magnets, ordered alloys and semimetals, every crystal of over 24 atoms, and those with Pr, Nd or a noble gas.", "properties": {"work of separation": {"bar": "missed, with an error in a change of 1.18 J/m², against a bar of 0.45 and 1.44 for predicting no change", "least_change_taken_as_resolved": "1.45 J/m²"}, "contact potential": {"bar": "missed, with an error in a change of 0.41 eV, against a bar of 0.30 and 0.82 for predicting no change", "least_change_taken_as_resolved": "0.45 eV"}}}, "warnings": ["Nothing tests how far the two crystals would react in time, or whether this interface could be grown. Other faces, endings or oxygen contents can give very different values."], "caution": "Some of these results are doubtful; see the notes after them.", "substrate": {"formula": "Nb", "space_group": "Im-3m", "lattice_lengths_A": [3.294, 3.294, 3.294], "face": "(110)", "cells_in_the_ending": 1, "outer_planes_before_relaxing": "Nb, Nb at 2.3 Å", "bare_work_function_eV": 4.7}, "film": {"formula": "V3Sn", "space_group": "Pm-3n", "lattice_lengths_A": [4.928, 4.928, 4.928], "face": "(110)", "cells_in_the_ending": 1, "outer_planes_before_relaxing": "V₂, V₂ at 0.9 Å, V₂ at 1.7 Å, Sn₂ at 2.6 Å", "on_the_relaxed_bare_face": "each element's outermost atom lies at a depth of 0.0 Å for V and 2.6 Å for Sn", "note": "The lattice lengths are the unstrained crystal's, and the bare levels the strained film's.", "bare_work_function_eV": 3.82}, "fit": "2 cells of V₃Sn(110) on 9 of Nb(110), with [1-1-1] along [1-15], in 69.1 Å² and 109 atoms; the film is strained by +0.3% and +0.3% in the plane and −0.2% along its normal", "values": {"work_of_separation_J_per_m2": 4.79, "shortest_distance_across_A": 2.31, "contact_potential_eV": -0.88}, "standard_errors": {}, "definitions": {"work_of_separation_J_per_m2": "The energy to part the interface into two relaxed slabs, with the film still strained.", "shortest_distance_across_A": "The shortest distance between an atom of the substrate and one of the film.", "contact_potential_eV": "The film's work function less the substrate's, on the bare faces that join."}, "search": ["the learned potential PET-MAD, with D3's dispersion, relaxed 30 placings of 3 pairs of endings, and has a work of separation of 5.16 J/m² for this one", "V₃Sn ends, before relaxing and in one cell of its face, in V₂, V₂ at 0.9 Å, V₂ at 1.7 Å, Sn₂ at 2.6 Å"], "other_endings": ["in the same DFT with V₃Sn ending in Sn, V₂ at 0.9 Å, V₂ at 1.7 Å, V₂ at 2.6 Å (the cut goes through a plane of Sn₂, and leaves it partly filled, with Sn), which ranks 0.94 J/m² behind: contact potential −0.04 eV and work of separation 3.84 J/m², with a bare work function of 4.66 eV for V₃Sn and V–Nb nearest across (its joined cell's furthest atom, of Nb, moved 2.16 Å; less sure, for a rearranged joined cell)"], "bonding": "shortest distance across 2.31 Å (V–Nb, the film's atom first); contacts within 1.17 times their covalent radii and 0.7 Å of both atoms' shortest: V–Nb 34.8 per nm² at 2.31–3.51 Å", "structure": {"cell_A": [[-2.853, -8.069, 0.0], [8.559, 0.0, 0.0], [0.0, 0.0, 38.4]], "symbols": "Nb Nb Nb Nb Nb Nb Nb Nb Nb Nb Nb Nb Nb Nb Nb Nb Nb Nb Nb Nb Nb Nb Nb Nb Nb Nb Nb Nb Nb Nb Nb Nb Nb Nb Nb Nb Nb Nb Nb Nb Nb Nb Nb Nb Nb Sn Sn V V V V V V Sn Sn V V V V V V Sn Sn V V V V V V Sn Sn V V V V V V Sn Sn V V V V V V Sn Sn V V V V V V Sn Sn V V V V V V Sn Sn V V V V V V", "substrate_atoms": 45, "positions_from_the_learned_potential_A": [[-0.95, -5.38, 7.3], [-0.0, -4.04, 9.53], [-0.95, -5.38, 11.88], [0.03, -4.06, 14.16], [-0.99, -5.41, 16.51], [1.9, -5.38, 7.3], [2.85, -4.04, 9.53], [1.9, -5.38, 11.88], [2.88, -4.04, 14.19], [1.97, -5.36, 16.71], [0.95, -2.69, 7.3], [1.9, -1.35, 9.53], [0.95, -2.69, 11.88], [1.93, -1.36, 14.18], [1.03, -2.7, 16.43], [8.56, -0.0, 7.3], [-1.9, -6.73, 9.53], [0.0, 0.0, 11.88], [-1.89, -6.72, 14.18], [5.69, -8.02, 16.44], [4.75, -5.38, 7.3], [5.7, -4.04, 9.53], [4.75, -5.38, 11.88], [5.71, -4.02, 14.18], [4.74, -5.28, 16.47], [3.8, -2.69, 7.3], [4.75, -1.35, 9.53], [3.8, -2.69, 11.88], [4.75, -1.3, 14.26], [3.86, -2.62, 16.62], [2.85, -0.0, 7.3], [0.95, -6.73, 9.53], [2.85, 0.0, 11.88], [0.98, -6.71, 14.25], [2.83, -0.12, 16.47], [6.65, -2.69, 7.3], [7.61, -1.35, 9.53], [6.66, -2.69, 11.88], [7.59, -1.31, 14.19], [6.7, -2.58, 16.38], [5.7, -0.0, 7.3], [3.8, -6.73, 9.53], [5.71, 0.0, 11.88], [3.75, -6.72, 14.27], [2.78, -7.93, 16.97], [2.36, -5.76, 31.1], [-1.9, -5.75, 31.1], [4.48, -7.29, 30.16], [1.69, -0.18, 30.16], [0.23, -5.76, 29.26], [-1.2, -3.74, 29.27], [5.88, -6.29, 28.51], [0.28, -1.18, 28.51], [-0.49, -7.77, 27.57], [0.94, -3.73, 27.57], [-1.19, -5.25, 26.75], [1.65, -6.26, 26.75], [-2.62, -7.77, 25.87], [4.51, -5.76, 25.87], [0.23, -4.24, 24.99], [0.23, -7.27, 25.0], [2.37, -5.75, 24.13], [-1.91, -5.75, 24.13], [4.49, -7.28, 23.21], [1.64, -0.22, 23.29], [0.24, -5.74, 22.46], [-1.2, -3.74, 22.44], [5.89, -6.32, 21.54], [0.24, -1.15, 21.5], [-0.4, -7.75, 20.76], [1.08, -3.69, 20.8], [-1.15, -5.17, 19.95], [1.73, -6.15, 19.65], [-2.3, -7.17, 18.86], [4.31, -5.77, 18.95], [0.16, -3.91, 18.33], [0.29, -6.88, 18.38], [-0.49, -1.73, 31.1], [3.81, -1.71, 31.1], [1.63, -3.26, 30.16], [4.54, -4.22, 30.16], [5.94, -1.72, 29.26], [1.65, -7.77, 29.27], [3.03, -2.26, 28.51], [3.13, -5.21, 28.51], [5.22, -3.74, 27.57], [3.8, -7.77, 27.57], [4.51, -1.21, 26.75], [7.36, -2.22, 26.75], [3.08, -3.74, 25.87], [1.66, -1.72, 25.87], [5.94, -0.21, 24.99], [5.94, -3.23, 25.0], [-0.48, -1.72, 24.13], [3.8, -1.72, 24.13], [1.69, -3.2, 23.34], [4.48, -4.26, 23.36], [5.93, -1.74, 22.42], [1.71, -7.77, 22.43], [3.13, -2.12, 21.53], [3.05, -5.42, 21.56], [5.04, -3.8, 20.8], [3.74, -7.9, 20.52], [4.47, -1.33, 19.3], [7.26, -2.51, 20.12], [3.02, -3.71, 18.84], [1.72, -1.55, 18.87], [7.72, -1.19, 18.37], [5.9, -3.84, 18.33]], "relaxed_positions_A": [[-0.95, -5.38, 7.3], [-0.0, -4.04, 9.53], [-0.95, -5.38, 11.88], [0.03, -4.06, 14.16], [-0.99, -5.41, 16.52], [1.9, -5.38, 7.3], [2.85, -4.04, 9.53], [1.9, -5.38, 11.88], [2.87, -4.03, 14.19], [1.95, -5.36, 16.68], [0.95, -2.69, 7.3], [1.9, -1.35, 9.53], [0.95, -2.69, 11.88], [1.92, -1.36, 14.18], [1.02, -2.68, 16.46], [8.56, -0.0, 7.3], [-1.9, -6.73, 9.53], [0.0, 0.0, 11.88], [-1.91, -6.71, 14.16], [5.69, -8.02, 16.46], [4.75, -5.38, 7.3], [5.7, -4.04, 9.53], [4.75, -5.38, 11.88], [5.72, -4.0, 14.18], [4.75, -5.29, 16.48], [3.8, -2.69, 7.3], [4.75, -1.35, 9.53], [3.8, -2.69, 11.88], [4.75, -1.3, 14.24], [3.85, -2.61, 16.61], [2.85, -0.0, 7.3], [0.95, -6.73, 9.53], [2.85, 0.0, 11.88], [0.98, -6.72, 14.22], [2.81, -0.09, 16.47], [6.65, -2.69, 7.3], [7.61, -1.35, 9.53], [6.66, -2.69, 11.88], [7.59, -1.31, 14.19], [6.7, -2.6, 16.37], [5.7, -0.0, 7.3], [3.8, -6.73, 9.53], [5.71, 0.0, 11.88], [3.75, -6.69, 14.23], [2.8, -7.93, 16.83], [2.36, -5.75, 31.16], [-1.9, -5.74, 31.16], [4.48, -7.28, 30.23], [1.69, -0.17, 30.22], [0.23, -5.74, 29.33], [-1.2, -3.73, 29.33], [5.88, -6.28, 28.57], [0.27, -1.17, 28.58], [-0.49, -7.76, 27.63], [0.94, -3.72, 27.63], [-1.2, -5.24, 26.81], [1.65, -6.25, 26.81], [-2.63, -7.76, 25.93], [4.51, -5.74, 25.93], [0.23, -4.23, 25.06], [0.23, -7.25, 25.06], [2.37, -5.74, 24.19], [-1.91, -5.74, 24.2], [4.51, -7.26, 23.27], [1.64, -0.22, 23.32], [0.23, -5.75, 22.5], [-1.19, -3.72, 22.48], [5.91, -6.34, 21.58], [0.28, -1.18, 21.57], [-0.39, -7.78, 20.79], [1.11, -3.7, 20.82], [-1.11, -5.19, 19.93], [1.76, -6.16, 19.68], [-2.3, -7.22, 18.9], [4.31, -5.83, 18.97], [0.2, -3.91, 18.34], [0.35, -6.92, 18.38], [-0.5, -1.72, 31.16], [3.81, -1.7, 31.16], [1.62, -3.25, 30.23], [4.54, -4.21, 30.22], [5.93, -1.71, 29.33], [1.65, -7.76, 29.33], [3.03, -2.25, 28.57], [3.13, -5.2, 28.58], [5.22, -3.73, 27.63], [3.79, -7.76, 27.63], [4.51, -1.2, 26.81], [7.36, -2.21, 26.81], [3.08, -3.73, 25.93], [1.65, -1.71, 25.93], [5.93, -0.2, 25.06], [5.94, -3.22, 25.06], [-0.48, -1.71, 24.19], [3.8, -1.71, 24.2], [1.69, -3.19, 23.37], [4.48, -4.25, 23.41], [5.93, -1.77, 22.48], [1.71, -7.76, 22.5], [3.16, -2.14, 21.59], [3.05, -5.45, 21.58], [5.05, -3.83, 20.83], [3.76, -7.94, 20.61], [4.49, -1.35, 19.31], [7.29, -2.57, 20.15], [3.07, -3.73, 18.84], [1.72, -1.56, 18.86], [7.61, -1.22, 18.38], [5.93, -3.85, 18.34]], "largest_force_eV_per_A": 0.054}, "notes_on_the_results": {"warnings": ["The joined cell has rearranged, moving an atom of V in V₃Sn by 2.0 Å, and another search could end elsewhere."]}, "run_times": ["structure search with the learned potential PET-MAD and D3 (109 atoms): 297 s on 16 vCPUs (AMD EPYC).", "r²SCAN+rVV10 relaxation of a slab in our DFT code, 5 runs (45 to 109 atoms): 23 to 388 s each on 16 vCPUs (AMD EPYC, Intel Xeon).", "r²SCAN+rVV10 single point of a slab in our DFT code, 5 runs (45 to 109 atoms): 23 to 269 s each on 16 vCPUs (AMD EPYC)."]}